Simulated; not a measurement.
{"material": "amorphous SiO₂/largely crystalline HfO₂ with an oxide layer of 75% Ga and 25% Al", "family": "dipole layers between amorphous silica and largely crystalline hafnia", "design": {"dopant": "Al", "codopant": "Ga", "share": 75}, "added_cations_1e14_per_cm2": {"Al": 1.81, "Ga": 5.44}, "method": "Learned potentials made this structure. NEP89 quenched the two films, and PET-MAD relaxed them, and then, with every mass set to 25 u, melted the middle of the stack at 5000 K, held it at 3200 K for 4.5 ps, cooled it to 1400 K in 9 ps and then to 100 K, and relaxed it. r²SCAN at 500 eV (PAW, Γ point, dipole correction) then relaxed it for up to 12 steps, towards 0.12 eV/Å. Atoms tagged 0 stayed where the potentials put them, and those tagged 2 moved as one body. The undoped stacks' and crystalline oxides' values were calculated beforehand in the DFT code, with the same PAW files. A threshold shift is the vacuum step of a blank, which is the same stack with a layer of HfO₂, less this stack's.", "check_against_measurements": "This method missed its check: for six elements, differences between mean shifts were 0.32 V off, where 0.25 was allowed and predicting no change gives 0.44. That supports a large change's direction, and not its size. The other quantities are unchecked. Measured with Al alone, in other stacks: +40 mV for each 10¹⁴/cm² (Suarez-Segovia et al., IEEE Electron Device Letters), and +0.12 V for 0.56 nm of its oxide (Zheng et al., IEEE Transactions on Electron Devices, 2022). No measured shift was compared for Ga.", "limits": "There is no silicon channel, gate metal or fixed charge, and the layer was put at the interface by hand. The potentials have no explicit long-range electrostatics. PET-MAD's energies favour large dipoles more than r²SCAN's do, so it probably exaggerates differences between layers. The slab's free faces can set its gap. The melt's height is fixed by an assumed volume for each oxide, which the added thickness mostly repeats.", "note": "This is one small glass. Its step scatters from glass to glass by 0.6 to 1.2 V, depending on the layer, so only the mean of many is a prediction. A state's shares are as the DFT code divides it among the atoms, and another division would give other shares.", "zero_of_the_shifts": "The blank only adds HfO₂ to HfO₂, which should shift nothing, yet its vacuum step lies 0.26 ± 0.05 V from that of the stack with no layer, for an unknown cause. So the zero of these shifts is unsure by about that much, and those from the blank were mostly more negative than the measured ones.", "threshold_shift_of_all_cells_V": {"mean": 0.098, "standard_error": 0.073, "cells": 128, "mean_from_the_stack_with_no_layer": 0.363}, "r2SCAN": {"vacuum_step_hafnia_less_silica_eV": -1.489, "slab_gap_eV": 3.945, "highest_filled_state_shares": {"O": 0.94, "Si": 0.0, "Hf": 0.06, "Ga": 0.0, "Al": 0.0}, "lowest_empty_state_shares": {"O": 0.56, "Si": 0.03, "Hf": 0.06, "Ga": 0.33, "Al": 0.02}, "threshold_shift_V": -0.213, "largest_force_left_eV_per_angstrom": 0.089, "dopants": {"Al": {"effective_coordination_number": 3.84, "oxygen_bond_angstrom": 1.747, "share_of_its_oxygens_on_Si": 0.57, "share_of_its_oxygens_on_Hf": 0.43}, "Ga": {"effective_coordination_number": 3.75, "oxygen_bond_angstrom": 1.843, "share_of_its_oxygens_on_Si": 0.37, "share_of_its_oxygens_on_Hf": 0.47}}, "Si_O_Si_bridges": 42, "oxygens_on_one_Si": 12, "O_O_bonds": 0}, "structure_from_the_learned_potentials": {"cell_angstrom": [10.5, 10.5, 28.0], "elements": "O O O O O Si Si Si Si O Si Si O O O O O O O O Si Si O O Si Si O O O O Si O O Si Si O O Si O O Si Si Si Si O Si O O O O O O Si Si O O O Si O O O O O Si O O O O O Si O O Hf O Hf Hf Hf Hf O O O O O O O O O O O Hf O O O O O O O O O O O O O O Hf Hf Hf O O O O O Hf Hf Hf O O O O O Hf Hf Hf Hf Hf Hf O Hf O Hf Hf O O O O O Hf Hf O O Hf O O O O O O O O O O O Ga O O O Ga Ga O Al Ga Al Ga Ga", "tags": "01101001111001001110010101100011110000111111101110000111000000000011100122111121112121122122212112121221121221212121121212212222112211112122211211111111111111111111", "positions_angstrom": [[1.5, 6.109, 8.352], [4.385, 0.855, 11.155], [2.769, 8.95, 10.013], [9.453, 1.032, 5.025], [5.936, 4.765, 14.84], [4.208, 8.184, 6.03], [9.647, 2.476, 5.82], [1.505, 10.22, 13.063], [1.366, 8.422, 10.772], [6.49, 0.372, 10.289], [8.167, 4.581, 9.217], [3.072, 6.487, 8.219], [7.533, 4.379, 7.722], [0.718, 9.584, 11.748], [8.498, 3.562, 5.407], [2.8, 2.696, 7.344], [2.308, 1.657, 9.662], [0.207, 2.295, 11.01], [5.046, 8.685, 11.209], [9.347, 2.106, 7.383], [7.524, 4.675, 6.135], [5.515, 10.197, 11.464], [7.769, 8.031, 7.464], [2.345, 3.54, 11.658], [6.704, 9.218, 7.494], [0.034, 6.727, 8.684], [5.027, 8.368, 17.491], [3.265, 4.152, 5.26], [8.193, 6.123, 5.751], [9.105, 8.671, 5.224], [1.784, 2.083, 11.15], [4.548, 4.894, 11.416], [9.212, 0.671, 9.53], [5.89, 4.126, 10.881], [9.963, 10.041, 5.537], [0.976, 9.902, 5.017], [5.645, 8.907, 6.309], [2.952, 1.328, 8.209], [6.912, 5.13, 10.118], [8.568, 9.936, 14.337], [5.528, 8.085, 15.96], [4.341, 8.353, 9.758], [9.2, 1.867, 10.653], [3.407, 4.431, 12.461], [9.439, 5.618, 9.188], [2.338, 2.895, 5.788], [8.51, 1.402, 12.017], [3.94, 6.788, 9.565], [6.526, 3.465, 12.193], [3.351, 7.867, 7.384], [0.69, 3.065, 5.656], [9.98, 10.101, 7.159], [4.397, 5.188, 5.898], [5.234, 1.349, 9.817], [5.593, 8.847, 8.761], [4.459, 7.123, 15.25], [5.934, 4.643, 5.695], [2.359, 10.478, 5.632], [3.961, 5.355, 7.467], [3.424, 9.337, 5.21], [2.252, 0.192, 7.264], [2.692, 1.472, 5.038], [4.458, 0.77, 8.473], [8.807, 7.499, 6.357], [10.143, 7.243, 7.22], [4.354, 6.725, 5.283], [0.241, 7.996, 9.66], [6.014, 10.31, 12.989], [8.544, 3.173, 9.92], [9.003, 0.622, 7.94], [7.481, 0.161, 7.511], [1.541, 7.1, 11.685], [4.073, 5.019, 22.554], [5.223, 3.268, 22.979], [8.336, 8.429, 18.924], [5.825, 3.175, 17.81], [0.778, 6.892, 17.3], [0.555, 10.217, 17.642], [10.473, 3.278, 22.983], [1.648, 10.473, 19.309], [4.3, 6.611, 19.213], [1.753, 3.28, 19.052], [2.781, 3.275, 22.93], [10.0, 8.584, 16.716], [5.544, 5.019, 21.165], [9.494, 3.302, 18.946], [2.424, 8.978, 13.61], [5.542, 8.521, 21.162], [10.47, 10.276, 22.978], [5.782, 10.374, 17.726], [8.028, 10.275, 22.928], [8.07, 8.525, 20.971], [5.544, 1.522, 21.16], [7.095, 1.545, 17.433], [2.778, 10.272, 22.925], [6.955, 10.303, 19.397], [1.717, 6.695, 19.198], [2.822, 1.527, 20.97], [1.872, 1.374, 17.105], [2.82, 8.526, 20.966], [2.136, 1.063, 12.356], [5.22, 10.271, 22.975], [5.218, 6.769, 22.977], [10.268, 4.983, 17.035], [3.888, 5.26, 15.349], [1.408, 10.277, 21.452], [3.154, 1.501, 18.843], [8.071, 5.023, 20.973], [10.469, 6.774, 22.979], [5.597, 9.691, 15.549], [8.026, 6.778, 22.928], [7.047, 7.398, 15.621], [6.662, 3.271, 21.453], [8.459, 1.461, 18.879], [1.412, 3.278, 21.454], [4.21, 10.207, 19.062], [7.169, 6.765, 19.336], [8.073, 1.527, 20.972], [7.516, 9.245, 17.278], [8.03, 3.275, 22.93], [3.257, 5.051, 18.792], [4.071, 8.52, 22.551], [9.321, 8.524, 22.556], [8.426, 5.125, 18.866], [6.658, 6.771, 21.454], [9.324, 5.024, 22.557], [2.777, 6.776, 22.921], [4.076, 1.521, 22.554], [2.419, 5.63, 16.914], [0.462, 3.089, 17.517], [6.659, 10.272, 21.453], [0.293, 8.526, 21.166], [4.3, 3.243, 19.219], [7.024, 3.307, 19.387], [3.64, 1.169, 14.744], [4.551, 4.545, 17.09], [9.325, 1.526, 22.557], [3.36, 8.305, 18.909], [0.294, 1.53, 21.166], [2.822, 5.021, 20.968], [1.407, 6.775, 21.45], [0.851, 6.595, 14.971], [4.622, 1.539, 17.372], [0.292, 5.025, 21.164], [9.867, 1.405, 17.297], [9.553, 10.122, 19.036], [9.605, 6.841, 18.633], [1.968, 8.606, 17.422], [5.468, 2.936, 9.802], [4.09, 3.628, 13.742], [7.344, 4.714, 17.229], [1.107, 3.336, 15.431], [7.459, 5.493, 15.537], [8.848, 4.998, 14.518], [2.861, 5.634, 13.463], [6.427, 1.799, 14.423], [7.73, 0.717, 13.439], [0.037, 4.914, 15.095], [0.827, 0.38, 14.416], [5.883, 3.362, 13.77], [8.431, 8.897, 15.729], [5.144, 0.498, 14.448], [1.972, 1.617, 15.137], [1.828, 7.245, 13.467]]}, "structure_after_r2SCAN": {"cell_angstrom": [10.5, 10.5, 28.0], "elements": "O O O O O Si Si Si Si O Si Si O O O O O O O O Si Si O O Si Si O O O O Si O O Si Si O O Si O O Si Si Si Si O Si O O O O O O Si Si O O O Si O O O O O Si O O O O O Si O O Hf O Hf Hf Hf Hf O O O O O O O O O O O Hf O O O O O O O O O O O O O O Hf Hf Hf O O O O O Hf Hf Hf O O O O O Hf Hf Hf Hf Hf Hf O Hf O Hf Hf O O O O O Hf Hf O O Hf O O O O O O O O O O O Ga O O O Ga Ga O Al Ga Al Ga Ga", "tags": "01101001111001001110010101100011110000111111101110000111000000000011100122111121112121122122212112121221121221212121121212212222112211112122211211111111111111111111", "positions_angstrom": [[1.5, 6.109, 8.352], [4.582, 0.9, 11.176], [2.825, 8.983, 10.014], [9.453, 1.032, 5.025], [6.584, 4.673, 14.525], [4.208, 8.184, 6.03], [9.647, 2.476, 5.82], [1.782, 10.093, 13.116], [1.469, 8.382, 10.786], [6.595, 0.37, 10.127], [8.25, 4.61, 9.17], [3.072, 6.487, 8.219], [7.533, 4.379, 7.722], [0.871, 9.471, 11.876], [8.498, 3.562, 5.407], [2.8, 2.696, 7.344], [2.399, 1.622, 9.7], [0.37, 2.416, 10.948], [5.125, 8.72, 11.176], [9.347, 2.106, 7.383], [7.524, 4.675, 6.135], [5.714, 10.204, 11.37], [7.769, 8.031, 7.464], [2.57, 3.448, 11.767], [6.704, 9.218, 7.494], [0.064, 6.77, 8.687], [5.868, 8.294, 17.23], [3.265, 4.152, 5.26], [8.193, 6.123, 5.751], [9.105, 8.671, 5.224], [1.908, 2.071, 11.181], [4.717, 4.819, 11.296], [9.335, 0.695, 9.51], [6.024, 4.057, 10.72], [9.963, 10.041, 5.537], [0.976, 9.902, 5.017], [5.645, 8.907, 6.309], [2.952, 1.328, 8.209], [7.014, 5.152, 10.077], [9.178, 9.787, 14.003], [6.294, 8.01, 15.687], [4.376, 8.36, 9.754], [9.377, 1.941, 10.574], [3.715, 4.331, 12.442], [9.481, 5.664, 9.177], [2.338, 2.895, 5.788], [8.747, 1.49, 11.954], [3.951, 6.799, 9.561], [6.698, 3.269, 11.929], [3.351, 7.867, 7.384], [0.69, 3.065, 5.656], [9.98, 10.101, 7.159], [4.397, 5.188, 5.898], [5.313, 1.351, 9.746], [5.601, 8.84, 8.741], [5.176, 7.089, 15.0], [5.934, 4.643, 5.695], [2.359, 10.478, 5.632], [3.961, 5.355, 7.467], [3.424, 9.337, 5.21], [2.252, 0.192, 7.264], [2.692, 1.472, 5.038], [4.458, 0.77, 8.473], [8.807, 7.499, 6.357], [10.143, 7.243, 7.22], [4.354, 6.725, 5.283], [0.298, 8.011, 9.698], [6.439, 10.241, 12.804], [8.683, 3.209, 9.838], [9.003, 0.622, 7.94], [7.481, 0.161, 7.511], [1.733, 7.014, 11.609], [5.065, 4.958, 22.248], [6.215, 3.207, 22.672], [9.262, 8.381, 18.602], [6.703, 3.122, 17.495], [1.584, 6.839, 17.049], [1.439, 10.182, 17.255], [11.465, 3.216, 22.676], [2.577, 10.4, 18.953], [5.192, 6.56, 18.91], [2.674, 3.234, 18.831], [3.773, 3.214, 22.623], [10.774, 8.513, 16.468], [6.536, 4.958, 20.858], [10.407, 3.24, 18.739], [2.81, 8.883, 13.474], [6.535, 8.46, 20.856], [11.462, 10.215, 22.671], [6.673, 10.313, 17.453], [9.02, 10.214, 22.622], [9.062, 8.463, 20.664], [6.536, 1.461, 20.854], [7.974, 1.479, 17.15], [3.77, 10.211, 22.619], [7.904, 10.236, 19.092], [2.649, 6.649, 18.92], [3.814, 1.466, 20.664], [2.74, 1.415, 16.838], [3.813, 8.465, 20.659], [2.17, 1.034, 12.405], [6.212, 10.21, 22.669], [6.21, 6.708, 22.671], [10.956, 4.904, 16.844], [4.584, 5.229, 15.147], [2.401, 10.216, 21.146], [4.057, 1.435, 18.526], [9.064, 4.962, 20.667], [11.461, 6.712, 22.672], [6.333, 9.624, 15.308], [9.019, 6.716, 22.622], [7.783, 7.307, 15.306], [7.654, 3.21, 21.147], [9.366, 1.401, 18.576], [2.404, 3.216, 21.148], [5.13, 10.161, 18.779], [8.1, 6.705, 19.018], [9.065, 1.466, 20.666], [8.34, 9.15, 16.967], [9.022, 3.214, 22.623], [4.159, 4.987, 18.53], [5.063, 8.459, 22.245], [10.313, 8.463, 22.25], [9.312, 5.052, 18.521], [7.65, 6.71, 21.147], [10.316, 4.962, 22.251], [3.769, 6.715, 22.615], [5.068, 1.46, 22.247], [3.138, 5.444, 16.663], [1.338, 3.077, 17.319], [7.652, 10.211, 21.146], [1.285, 8.465, 20.86], [5.228, 3.16, 18.914], [7.941, 3.264, 19.058], [4.12, 0.972, 14.35], [5.383, 4.52, 16.826], [10.317, 1.465, 22.251], [4.232, 8.251, 18.6], [1.286, 1.469, 20.86], [3.814, 4.96, 20.662], [2.399, 6.714, 21.143], [1.355, 6.542, 14.876], [5.49, 1.464, 17.009], [1.285, 4.964, 20.858], [10.753, 1.407, 17.036], [10.48, 10.065, 18.687], [10.528, 6.787, 18.415], [2.802, 8.517, 17.102], [5.562, 2.93, 9.606], [4.542, 3.574, 13.677], [8.145, 4.655, 16.902], [1.73, 3.276, 15.164], [8.121, 5.402, 15.192], [9.511, 4.881, 14.202], [3.29, 5.588, 13.403], [6.926, 1.709, 14.293], [8.163, 0.551, 13.295], [0.637, 4.808, 14.908], [1.37, 0.182, 14.624], [6.337, 3.218, 13.576], [9.23, 8.775, 15.428], [5.673, 0.408, 14.318], [2.563, 1.604, 14.878], [2.242, 7.156, 13.333]]}, "run_times": ["melt and quench of 2 cells with the learned potential PET-MAD, 64 runs (164 atoms): 2,758 to 4,999 s each on 4 vCPUs (AMD EPYC, Intel Xeon).", "r²SCAN relaxation, 128 runs (164 atoms): 114 to 558 s each on 16 vCPUs (AMD EPYC, Intel Xeon).", "HSE06 single point, 4 runs (164 atoms): 427 to 525 s each on 16 vCPUs (AMD EPYC)."]}